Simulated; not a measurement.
{"formula": "RbClO3", "space_group": "R3m", "property": "the optical frequencies, with the atoms that move in each", "method": {"name": "lattice dynamics at Γ, starting from the crystal as relaxed in LDA", "program": "our DFT code", "run_in": "LDA", "as_run": ["Our DFT code calculated the vibrations at Γ by perturbation theory in LDA, for the relaxed crystal."], "in_general": "The harmonic frequencies at the zone centre of the primitive cell are calculated in the ground state's own method and magnetic order, for a metal or an insulator. They leave out the longitudinal shift, anharmonicity and the rest of the zone, so they can't show that a crystal is stable. Against 15 or more crystals' measurements, r²SCAN's and HSE06's highest frequency was typically 2 or 3% off, more if soft. Our DFT code gives the force constants, or VASP the forces on displaced atoms, from which our own scripts take them. The scripts impose the crystal's symmetry and the acoustic sum rule, and find the modes."}, "notes": ["Our DFT code calculated the vibrations at Γ by perturbation theory in LDA, for the relaxed crystal."], "values": {"lowest_optical_vibration_at_Γ_in_cm⁻¹": 94, "highest_vibration_at_Γ_without_the_longitudinal_shift_in_cm⁻¹": 936}, "structure": {"cell": {"a": 5.877, "c": 7.77}, "sites": [["Rb", "3a", 0, 0, 0], ["Cl", "3a", 0, 0, 0.4676], ["O", "9b", 0.1354, 0.8646, 0.3933]], "relaxed_in": "LDA", "starting_structure": "a measured one from the Crystallography Open Database"}, "notes_on_the_results": {"notes": ["Optical vibrations at Γ in cm⁻¹, each with the element that has the largest share of its kinetic energy: 94 (49% Rb), 116 (×2, 49% Rb), 144 (100% O), 165 (×2, 95% O), 469 (×2, 87% O), 597 (69% O), 933 (73% O), 936 (×2, 62% O). In a polar crystal these are the transverse frequencies.", "Each element's frequency in cm⁻¹, if one of its atoms moved in every primitive cell, all in step, with the other atoms held, as a root mean square over sites and directions: Rb 77, Cl 601 and O 519. The root mean square of all the frequencies at Γ, with the three acoustic ones as zero, is 485 cm⁻¹."]}, "run_times": {"this_calculation": ["Our DFT code, LDA DFPT Γ-point phonons with their ground state (5 atoms, 112 k-points): 10 s on 4 vCPUs (Intel Xeon)."]}}